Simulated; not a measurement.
{"formula": "La2Ru3IrGe4", "space_group": "P-4m2", "property": "Mössbauer parameters", "of": {"nucleus": "193Ir"}, "method": {"name": "r²SCAN", "program": "dft", "known_error": "These runs use's own PAW data, which differ from the ground state's."}, "notes": ["Spin–orbit coupling is left out, which can move the gradients at and beside Ir. In our tests it moved some heavy elements' by next to nothing, and Bi's in Bi₂Se₃ by over half."], "structure": {"cell": {"a": 4.281, "c": 10.26}, "sites": [["La", "2g", 0, 0.5, 0.2465], ["Ru", "1a", 0, 0, 0], ["Ru", "1b", 0.5, 0.5, 0], ["Ru", "1c", 0.5, 0.5, 0.5], ["Ir", "1d", 0, 0, 0.5], ["Ge", "2g", 0, 0.5, 0.6179], ["Ge", "2g", 0, 0.5, 0.8873]], "relaxed_in": "r²SCAN", "starting_structure": "a guess, made by putting other elements into another crystal's structure, and relaxing or resizing it with learned potentials"}, "values": {"sites": {"Ir": {"isomer_shift_mm_per_s": -0.44, "quadrupole_splitting_mm_per_s": 0.91, "Vzz_1e21_V_per_m2": 5.9, "asymmetry": 0, "Vzz_axis": "along c"}}}, "ground_state": {"method": "r²SCAN", "program": "dft", "energy_above_hull_meV_per_atom": 0, "magnetic_order": "none"}, "notes_on_the_results": {"notes": ["The parameters are for atoms at rest. Velocities are for the γ ray of 73 keV. The splitting has the sign of eQVzz, for the ground level's tabulated quadrupole moment Q of +751 mb (Stone, IAEA, INDC(NDS)-0833, 2021).", "By Löwdin's projections in the DFT code, Ir's d orbitals hold 8.07 electrons, and dxy + dx²−y² − (dxz + dyz)/2 − dz² is −0.17, with z along the axis of Vzz. These counts move charge from anions to cations, so they compare only between sites with like neighbours, and to about 0.03 electron. A positive imbalance makes Vzz more positive, but uneven p orbitals, which aren't counted, often outweigh it.", "The isomer shift is against Ir metal, from the density at the nucleus by a straight line that is fitted to the measured shifts of 7 sites. So few sites make the known error itself unsure, and five of them are complex ions, which we calculated in salts of our own choice."]}, "run_times": {"this_property": ["r²SCAN single point with electric field gradients (10 atoms, 2,250 k-points): 3.4 min on 4 vCPUs (Intel Xeon).", "r²SCAN single point with electric field gradients on a coarser k-mesh as a check (10 atoms, 968 k-points): 59 s on 4 vCPUs (Intel Xeon).", "r²SCAN single point (10 atoms, 486 k-points): 46 s on 4 vCPUs (AMD EPYC).", "Together these used 21 vCPU-minutes."]}}